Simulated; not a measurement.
{"material": "amorphous Zn₀.₆Sc₀.₄O₁.₂ on SiGe₃", "family": "amorphous insulators on silicon, germanium and other cubic channels", "design": {"channel": "SiGe3", "host": "Zn", "guest": "Sc", "share": 0.4, "nitrogen": 0}, "what": "one cell of amorphous Zn₀.₆Sc₀.₄O₁.₂", "formula": "Sc22Zn33O66", "method": "Quenched from the melt with the learned potential PET-MAD, which also gave the vibrations, and relaxed with its cell in r²SCAN (our DFT code). The gap with vibrations is from one snapshot, so its difference from the gap at rest is noisy. A gap is at Γ. It passes over one filled level for every 20 anions, and up to as many empty ones that are spread over fewer than ten atoms. The optical permittivity is from r²SCAN in VASP.", "check_against_measurements": {"summary": "This method failed its check, against internal photoemission from one group on 12 channels and photoemission from seven groups on silicon. Between channels, a change in the insulator's conduction edge over the channel's valence edge was 0.68 eV off (root mean square), where 0.5 was allowed and predicting no change gives 0.70. A change of insulator was 0.69 eV off for electrons, against 0.64, and 0.87 for holes, against 0.92. Without silica, both were about twice as far off as predicting no change. Against internal photoemission, the conduction edges of insulators other than silica lay 0.5 eV too low on silicon, on average, and 0.5 eV too high on germanium. Barriers for holes were 0.7 eV too high on average, and Al₂O₃'s and HfO₂'s on silicon 0.9 to 2.3 eV too high. Nine of the alloy channels weren't compared, SiGe among them. The channel's gap, which the barrier for electrons subtracts, is unchecked, as are the density, the permittivity and the bonds.", "properties": {}}, "caveats": ["By our own rule, a cell is partly crystallised if its cations' strongest Bragg peak is over half a perfect crystal's. Glassy ones have 0.15 to 0.4 of it, and some lie between.", "The hybrid's gaps of these glasses can miss those of real films by about 2 eV either way. Silica's is 9.9 eV against a measured 8.9 (Afanas'ev and Stesmans, 2000)."], "quench_ps": 15.6, "partly_crystallised": false, "density_g_cm3": 4.724, "optical_permittivity_zz": 4.071, "gap_ev": {"r2scan": 2.809, "hse06": 3.997, "dielectric_dependent_pbe0": 4.687, "dielectric_dependent_pbe0_with_vibrations": 4.459}, "cations": {"Sc": {"anions_around": 5.773, "median_bond_angstrom": 2.111}, "Zn": {"anions_around": 4.03, "median_bond_angstrom": 1.975}}, "largest_force_left_ev_angstrom": 0.043, "structure_from_learned_potential": {"lattice_angstrom": [[11.384, 0.0, 0.0], [0.0, 11.384, 0.0], [0.0, 0.0, 11.384]], "sites_fractional": [["O", 0.0108, 0.5249, 0.3309], ["Zn", 0.0017, 0.5364, 0.9643], ["O", 0.46, 0.9718, 0.6542], ["Zn", 0.1402, 0.3144, 0.6494], ["Zn", 0.1615, 0.7069, 0.84], ["Zn", 0.785, 0.7877, 0.5266], ["Sc", 0.6419, 0.132, 0.9067], ["O", 0.7921, 0.8237, 0.6969], ["O", 0.2678, 0.6287, 0.2328], ["O", 0.9571, 0.9373, 0.864], ["Zn", 0.4961, 0.1687, 0.3964], ["Sc", 0.3976, 0.0655, 0.1991], ["Zn", 0.2146, 0.929, 0.368], ["Zn", 0.5235, 0.5356, 0.9793], ["O", 0.9052, 0.3165, 0.1862], ["O", 0.8353, 0.7601, 0.297], ["Sc", 0.4174, 0.641, 0.7643], ["O", 0.5969, 0.3749, 0.6109], ["Sc", 0.7913, 0.7356, 0.1205], ["Zn", 0.247, 0.3566, 0.0913], ["O", 0.0057, 0.6475, 0.8204], ["Sc", 0.5766, 0.8252, 0.9497], ["Sc", 0.4986, 0.3122, 0.1128], ["Zn", 0.4252, 0.1332, 0.6478], ["Sc", 0.0214, 0.0778, 0.5065], ["O", 0.0931, 0.8215, 0.2848], ["Sc", 0.7342, 0.2363, 0.6179], ["Zn", 0.6148, 0.586, 0.3159], ["O", 0.1346, 0.4855, 0.0669], ["O", 0.8759, 0.3297, 0.6527], ["Zn", 0.3066, 0.8849, 0.0363], ["O", 0.288, 0.4302, 0.4175], ["Sc", 0.9492, 0.3559, 0.4993], ["O", 0.4271, 0.9351, 0.9291], ["O", 0.5514, 0.0374, 0.2952], ["O", 0.6558, 0.9682, 0.8628], ["O", 0.8775, 0.1889, 0.4653], ["Sc", 0.3675, 0.1179, 0.9275], ["O", 0.25, 0.0533, 0.8093], ["O", 0.2824, 0.7685, 0.7366], ["O", 0.1122, 0.2428, 0.4943], ["O", 0.5248, 0.4543, 0.3748], ["Sc", 0.76, 0.4136, 0.1145], ["Zn", 0.0566, 0.7805, 0.1142], ["Zn", 0.8771, 0.9751, 0.7137], ["Zn", 0.0319, 0.7979, 0.5029], ["O", 0.1354, 0.9305, 0.5219], ["Zn", 0.5596, 0.873, 0.2448], ["O", 0.1472, 0.2799, 0.8118], ["O", 0.034, 0.1334, 0.0103], ["O", 0.7082, 0.2616, 0.8029], ["O", 0.6486, 0.1952, 0.4588], ["Zn", 0.6723, 0.1167, 0.1742], ["O", 0.3885, 0.2272, 0.5149], ["Zn", 0.2013, 0.5236, 0.5388], ["Sc", 0.1299, 0.1216, 0.1687], ["Zn", 0.664, 0.344, 0.3716], ["O", 0.6382, 0.8845, 0.5037], ["O", 0.1698, 0.6806, 0.4944], ["O", 0.3957, 0.4686, 0.1183], ["O", 0.7432, 0.5637, 0.2052], ["O", 0.618, 0.4074, 0.0112], ["O", 0.5566, 0.7558, 0.757], ["Zn", 0.716, 0.6849, 0.7741], ["Sc", 0.4357, 0.4279, 0.5401], ["O", 0.7773, 0.1379, 0.0253], ["O", 0.6589, 0.294, 0.2073], ["O", 0.0021, 0.0879, 0.6787], ["O", 0.9132, 0.8865, 0.1109], ["O", 0.3463, 0.2925, 0.9755], ["O", 0.5205, 0.1394, 0.0531], ["Zn", 0.3525, 0.9196, 0.7734], ["O", 0.7861, 0.5437, 0.7195], ["O", 0.0242, 0.0698, 0.2977], ["O", 0.1619, 0.2881, 0.2214], ["Zn", 0.0438, 0.4217, 0.2044], ["Sc", 0.6271, 0.9233, 0.6911], ["O", 0.259, 0.5625, 0.8722], ["O", 0.5199, 0.7224, 0.318], ["Sc", 0.2573, 0.2549, 0.383], ["O", 0.1921, 0.7645, 0.0097], ["O", 0.4811, 0.1874, 0.8012], ["O", 0.7976, 0.4341, 0.4355], ["O", 0.3833, 0.887, 0.1886], ["Zn", 0.1262, 0.6505, 0.3288], ["Sc", 0.2844, 0.6088, 0.0489], ["Sc", 0.9212, 0.9167, 0.2861], ["O", 0.2939, 0.4142, 0.6549], ["Zn", 0.701, 0.5076, 0.5742], ["Sc", 0.5163, 0.7499, 0.494], ["Sc", 0.729, 0.0327, 0.4484], ["Sc", 0.2915, 0.396, 0.8309], ["O", 0.3616, 0.8389, 0.4442], ["O", 0.7876, 0.044, 0.2772], ["O", 0.0544, 0.4632, 0.5992], ["Zn", 0.2583, 0.8061, 0.573], ["Sc", 0.0897, 0.1089, 0.83], ["O", 0.8925, 0.9377, 0.471], ["O", 0.92, 0.6762, 0.5229], ["Zn", 0.8898, 0.185, 0.2922], ["O", 0.8804, 0.4084, 0.9626], ["O", 0.4105, 0.2456, 0.2568], ["Zn", 0.3512, 0.7578, 0.2934], ["Zn", 0.9177, 0.2519, 0.02], ["O", 0.6457, 0.8417, 0.1092], ["Sc", 0.8541, 0.5999, 0.3694], ["Zn", 0.8241, 0.3947, 0.8026], ["O", 0.4664, 0.4757, 0.82], ["O", 0.6808, 0.6443, 0.4749], ["Zn", 0.9533, 0.5843, 0.668], ["Zn", 0.5607, 0.3459, 0.7822], ["O", 0.7404, 0.7249, 0.9384], ["O", 0.2673, 0.0634, 0.0708], ["Zn", 0.3733, 0.4929, 0.2867], ["Zn", 0.8882, 0.0095, 0.0008], ["Zn", 0.9044, 0.7752, 0.8903], ["O", 0.7347, 0.0607, 0.6384], ["O", 0.945, 0.6649, 0.0578], ["O", 0.2586, 0.081, 0.3116], ["O", 0.4481, 0.6814, 0.9716], ["O", 0.4402, 0.6086, 0.5861]]}, "structure_after_r2scan": {"lattice_angstrom": [[11.493, -0.101, -0.037], [-0.101, 11.272, 0.179], [-0.037, 0.179, 11.405]], "sites_fractional": [["O", 0.0105, 0.5211, 0.3349], ["Zn", 0.0005, 0.5383, 0.9657], ["O", 0.4623, 0.9743, 0.6553], ["Zn", 0.1436, 0.3075, 0.6495], ["Zn", 0.1632, 0.7058, 0.8366], ["Zn", 0.7869, 0.786, 0.5294], ["Sc", 0.635, 0.1305, 0.9101], ["O", 0.7919, 0.8226, 0.6984], ["O", 0.2667, 0.6277, 0.2314], ["O", 0.953, 0.9399, 0.8688], ["Zn", 0.4983, 0.1685, 0.3932], ["Sc", 0.3949, 0.0674, 0.1988], ["Zn", 0.2139, 0.9246, 0.3658], ["Zn", 0.5197, 0.5378, 0.9793], ["O", 0.9044, 0.3201, 0.1854], ["O", 0.835, 0.7587, 0.2969], ["Sc", 0.4179, 0.6421, 0.7612], ["O", 0.594, 0.3756, 0.6116], ["Sc", 0.7915, 0.7379, 0.1205], ["Zn", 0.2458, 0.3592, 0.089], ["O", 0.0067, 0.6491, 0.8182], ["Sc", 0.5755, 0.8244, 0.95], ["Sc", 0.4971, 0.3143, 0.1108], ["Zn", 0.4292, 0.1371, 0.6457], ["Sc", 0.0238, 0.0743, 0.5071], ["O", 0.0928, 0.8212, 0.2819], ["Sc", 0.7296, 0.238, 0.62], ["Zn", 0.6181, 0.5894, 0.3138], ["O", 0.1336, 0.4879, 0.0662], ["O", 0.8742, 0.326, 0.6549], ["Zn", 0.3048, 0.8882, 0.035], ["O", 0.2889, 0.4313, 0.4157], ["Sc", 0.9502, 0.3541, 0.5012], ["O", 0.4292, 0.939, 0.9303], ["O", 0.5502, 0.0397, 0.2906], ["O", 0.6547, 0.9692, 0.8607], ["O", 0.88, 0.1866, 0.4653], ["Sc", 0.3627, 0.12, 0.9264], ["O", 0.2438, 0.043, 0.817], ["O", 0.2854, 0.7692, 0.7342], ["O", 0.1141, 0.2418, 0.4943], ["O", 0.5251, 0.4553, 0.3732], ["Sc", 0.7594, 0.4158, 0.1121], ["Zn", 0.0568, 0.7847, 0.1128], ["Zn", 0.8757, 0.9754, 0.7164], ["Zn", 0.0342, 0.7936, 0.507], ["O", 0.1373, 0.9273, 0.52], ["Zn", 0.5579, 0.8765, 0.2382], ["O", 0.1528, 0.2726, 0.8123], ["O", 0.0299, 0.134, 0.0128], ["O", 0.703, 0.2606, 0.8035], ["O", 0.6484, 0.1953, 0.46], ["Zn", 0.672, 0.1182, 0.1761], ["O", 0.3917, 0.2281, 0.5096], ["Zn", 0.2014, 0.5191, 0.5376], ["Sc", 0.1292, 0.1213, 0.1692], ["Zn", 0.6642, 0.3469, 0.3694], ["O", 0.6398, 0.8854, 0.5063], ["O", 0.1704, 0.679, 0.4946], ["O", 0.3948, 0.4704, 0.1158], ["O", 0.7447, 0.5633, 0.2061], ["O", 0.6175, 0.4113, 0.0093], ["O", 0.5591, 0.7543, 0.7601], ["Zn", 0.7172, 0.6813, 0.779], ["Sc", 0.4362, 0.4276, 0.5372], ["O", 0.7722, 0.1389, 0.0271], ["O", 0.6576, 0.296, 0.2071], ["O", 0.0058, 0.084, 0.6786], ["O", 0.9134, 0.8889, 0.1135], ["O", 0.3452, 0.2946, 0.9774], ["O", 0.515, 0.1423, 0.0526], ["Zn", 0.3539, 0.9218, 0.775], ["O", 0.786, 0.5424, 0.7206], ["O", 0.0244, 0.0714, 0.3004], ["O", 0.162, 0.2889, 0.2205], ["Zn", 0.0458, 0.4232, 0.2065], ["Sc", 0.6269, 0.9218, 0.6912], ["O", 0.2607, 0.5624, 0.8711], ["O", 0.5204, 0.7225, 0.3146], ["Sc", 0.2579, 0.2541, 0.3824], ["O", 0.1904, 0.7663, 0.0067], ["O", 0.4749, 0.191, 0.8001], ["O", 0.7967, 0.432, 0.4406], ["O", 0.3844, 0.8873, 0.1858], ["Zn", 0.1283, 0.6489, 0.3292], ["Sc", 0.2834, 0.6121, 0.0472], ["Sc", 0.9199, 0.9174, 0.2875], ["O", 0.296, 0.4122, 0.6528], ["Zn", 0.7017, 0.5081, 0.5758], ["Sc", 0.5199, 0.7493, 0.4889], ["Sc", 0.7349, 0.0358, 0.4517], ["Sc", 0.2916, 0.3953, 0.8301], ["O", 0.3645, 0.8379, 0.4402], ["O", 0.7881, 0.0446, 0.2793], ["O", 0.0555, 0.4586, 0.6027], ["Zn", 0.264, 0.8043, 0.57], ["Sc", 0.0864, 0.101, 0.8342], ["O", 0.8938, 0.934, 0.4722], ["O", 0.92, 0.6729, 0.524], ["Zn", 0.8926, 0.1865, 0.2932], ["O", 0.879, 0.4096, 0.9616], ["O", 0.4098, 0.2467, 0.2558], ["Zn", 0.3524, 0.7555, 0.2926], ["Zn", 0.9166, 0.2525, 0.0237], ["O", 0.6482, 0.8442, 0.108], ["Sc", 0.8559, 0.5983, 0.371], ["Zn", 0.8239, 0.3902, 0.8035], ["O", 0.4653, 0.4771, 0.8215], ["O", 0.6825, 0.6449, 0.4725], ["Zn", 0.9544, 0.5781, 0.67], ["Zn", 0.5604, 0.3504, 0.7836], ["O", 0.7386, 0.7239, 0.9412], ["O", 0.2641, 0.064, 0.0714], ["Zn", 0.3762, 0.4932, 0.2834], ["Zn", 0.8815, 0.012, 0.0016], ["Zn", 0.9056, 0.7723, 0.8919], ["O", 0.7383, 0.0609, 0.6387], ["O", 0.9445, 0.6692, 0.054], ["O", 0.2575, 0.08, 0.3104], ["O", 0.4457, 0.6843, 0.9725], ["O", 0.4435, 0.6097, 0.5852]]}, "run_times": ["r²SCAN and HSE06 on the channel's crystal in our DFT code (8 atoms): 227 s on 16 vCPUs (AMD EPYC).", "melt, quench and vibrations of the glass with PET-MAD, 6 runs (121 atoms): 1,532 to 2,779 s each on 4 vCPUs (AMD EPYC, Intel Xeon).", "r²SCAN relaxation of the glass in our DFT code, 6 runs (121 atoms): 198 to 556 s each on 16 vCPUs (AMD EPYC, Intel Xeon).", "levels of the glass in our DFT code, once with HSE06 and twice with dielectric-dependent PBE0, 6 runs (121 atoms): 420 to 1,261 s each on 16 vCPUs (AMD EPYC, Intel Xeon).", "melt and quench of the insulator on the channel with PET-MAD, 10 runs (247 atoms): 689 to 1,807 s each on 16 vCPUs (AMD EPYC, Intel Xeon).", "r²SCAN relaxation of the stack in our DFT code, 10 runs (247 atoms): 240 to 1,325 s each on 16 vCPUs (AMD EPYC, Intel Xeon)."]}